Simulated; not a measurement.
{"formula": "Rh5IrPt4", "space_group": "P4/mmm", "property": "Mössbauer parameters", "of": {"nucleus": "193Ir"}, "method": {"name": "r²SCAN", "program": "dft", "known_error": "These runs use the DFT code's usual PAW data, as the ground state did."}, "notes": ["The hyperfine field rests on the calculated magnetic order, leaves out its orbital and dipolar parts, which can be as large, and isn't given as a value. It has hardly been tested at this nucleus, and may be several times off.", "Spin–orbit coupling is left out, which can move the gradients at and beside Ir and Pt. In our tests it moved some heavy elements' by next to nothing, and Bi's in Bi₂Se₃ by over half.", "The gradients are those of the magnetic state, whose order, uneven filling of the orbitals or slight distortion can give a site a gradient or an asymmetry that the structure's symmetry forbids."], "caution": "The crystal's structure or ground state is in some doubt; see the notes after the results.", "values": {"sites": {"Ir": {"isomer_shift_mm_per_s": 0.57, "quadrupole_splitting_mm_per_s": -0.23, "Vzz_1e21_V_per_m2": -1.5, "asymmetry": 0, "Vzz_axis": "along c", "contact_hyperfine_field_T": null}}}, "structure": {"cell": {"a": 2.725, "c": 19.418}, "sites": [["Rh", "1a", 0, 0, 0], ["Rh", "2g", 0, 0, 0.2006], ["Rh", "2g", 0, 0, 0.4045], ["Ir", "1d", 0.5, 0.5, 0.5], ["Pt", "2h", 0.5, 0.5, 0.1003], ["Pt", "2h", 0.5, 0.5, 0.3015]], "relaxed_in": "r²SCAN", "starting_structure": "a calculated one from the Alexandria database"}, "ground_state": {"method": "r²SCAN", "program": "dft", "energy_above_hull_meV_per_atom": 8, "magnetic_order": "ferrimagnetic", "kind_of_order_is_decided_in_this_method": false}, "notes_on_the_results": {"notes": ["The parameters are for atoms at rest. Velocities are for the γ ray of 73 keV. The splitting has the sign of eQVzz, for the ground level's tabulated quadrupole moment Q of +751 mb (Stone, IAEA, INDC(NDS)-0833, 2021).", "At Ir, a coarser mesh of k-points changes the quadrupole splitting by 0.02 mm/s.", "At Ir the calculation gives a contact hyperfine field of −3.4 T, counted as positive along the crystal's net spin moment.", "By Löwdin's projections in the DFT code, Ir's d orbitals hold 7.79 electrons, and dxy + dx²−y² − (dxz + dyz)/2 − dz² is −0.03, with z along the axis of Vzz. These counts move charge from anions to cations, so they compare only between sites with like neighbours, and to about 0.03 electron. A positive imbalance makes Vzz more positive, but uneven p orbitals, which aren't counted, often outweigh it.", "The isomer shift is against Ir metal, from the density at the nucleus by a straight line that is fitted to the measured shifts of 7 sites. So few sites make the known error itself unsure, and five of them are complex ions, which we calculated in salts of our own choice.", "The remaining notes are on the crystal's structure and ground state.", "The magnetic order is undecided, since the lowest states are too close to rank with confidence. DFT often gives a metal weak moments that the real one lacks, so this one's may not be real.", "We don't give the band gap with spin–orbit coupling, which is in doubt."]}, "run_times": {"this_property": ["r²SCAN single point with electric field gradients (10 atoms, 2,646 k-points, spin-polarised): 3.7 min on 16 vCPUs (Intel Xeon).", "r²SCAN single point with electric field gradients on a coarser k-mesh as a check (10 atoms, 1,296 k-points, spin-polarised): 2.6 min on 4 vCPUs (Intel Xeon).", "r²SCAN single point (10 atoms, 676 k-points, spin-polarised): 27 s on 16 vCPUs (AMD EPYC).", "Together these used 76 vCPU-minutes."]}}